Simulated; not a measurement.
{"film": "amorphous SiOₓ with x = 1.5", "guest": "Be", "method": "Plane-wave PAW DFT in our DFT code, at Γ, in fixed periodic cells with one added atom of the guest. Many starts were proposed by a learned potential, and r²SCAN found every structure here, with a cutoff of 330 eV, coarse grids and a held total spin. Energies are single points at those structures, with a free spin and the program's search for lower electronic states, in r²SCAN, r²SCAN+rVV10 and PBEsol at 570 eV, and in HSE06 and DD-PBE0 at 510 eV. (The cutoffs are smooth, and the program's warnings quote their upper ends, 10% higher.) Another method may prefer another site, spin or path than r²SCAN's. DD-PBE0 is PBE0 with 1/ε∞ of exact exchange, here 0.39. A full shell with a wide gap was tested for a magnetic state only in r²SCAN. There is no spin–orbit coupling, and no thermal or zero-point term. A cell's highest filled and lowest empty Kohn–Sham levels are given where they lie at the guest, shifted for its images, which can put them outside the gap.", "cells": "The film is modelled by 5 periodic cells, with no surface, which were chosen from 12 for a low energy and a wide gap. Each was built from chosen groups, with no dangling bond, by Wooten, Winer and Weaire's bond switching on our own rough springs, at a chosen 2.2 g/cm³, so its chemistry is assumed, and a deposited film has more defects. The learned potential PET-MAD-S 1.6 then relaxed each, with or without a brief anneal, and kept whichever of 60 or more local disturbances lowered it, and r²SCAN+rVV10 relaxed it to zero stress. This record uses 2 of them.", "check_against_measurements": "We found no measured energy of solution or charge level to check these against. Ten ions' bonds in silica, two silicate glasses and As₂Se₃ were a mean of 3.7% from those in X-ray absorption, and mostly too long, which missed our mark of 3%. The measured ions have compensating charges nearby, which these lack, and six are in a glass of another composition.", "known_errors": "Cells scatter by a median 0.14 eV, and in 10 trials another seed's first search moved the stablest energy by a mean of 0.15 eV (each about 6% of a typical one), and at worst by 0.65 eV. In cells four times as large, 9 energies at charge +1 moved by a mean of 0.02 eV (about 1%), 16 at +2 by 0.10 eV (2%), and 10 at higher charges by 0.25 eV (5%), and at worst by 0.53 eV. About a tenth of charged sites have a potential that is centred away from the guest, and can be further off. VASP's r²SCAN, at the same structures, differed from 21 energies of solution by a mean of 0.04 eV (1.5%). A search twice as hard found a site over 0.1 eV lower for 16 of 81 charges, and ended that much higher for 3. Real films have rarer and deeper sites, and other defects, than a few small cells do, and their density may differ.", "film_alone": {"atoms_in_a_cell": {"Si": 44, "O": 66}, "density_g_per_cm3": 2.22, "r²SCAN_permittivity_at_Γ_as_a_median_of_three_cells": {"static": 4.45, "optical": 2.58}, "gap_at_Γ_eV": {"r²SCAN": 3.25, "r²SCAN+rVV10": 3.2, "PBEsol": 2.83, "HSE06": 4.02, "DD-PBE0": 5.84}}, "definitions": "An energy of solution is that of moving one atom from its own crystal (hcp Be, relaxed in each semilocal method on a dense mesh), or from the vacuum, to the lowest site found in a cell. Any electrons go to or from the middle of that method's gap. A real contact sets another Fermi level, and each eV higher adds the charge × 1 eV, so a negative energy needn't mean that the metal dissolves. A charge is the whole cell's, and needn't be the guest's oxidation state. Its images are corrected by Kumagai and Oba's scheme. Charges from 0 to +2 were tried. A learned potential relaxed over 100 starts in a cell, in its voids and its bonds, and at each charge r²SCAN relaxed the lowest few and some others. The guest replaces no atom, so a slow reaction with the film could end lower. A charge has values only if r²SCAN leaves no loose electron, hole or spin in the film in at least half of the cells, though the film's own bonds may take up or give a pair of electrons. A level under 0 or over the gap lies in a band. Two of the film's atoms count as bonded up to 0.33 Å over their covalent radii's sum, unless both are Si, Ge, B or P and they share two or more N, O or C neighbours. A bond is listed as broken or made only if their distance also changes by over 0.5 Å, and a metal's contacts with metals, Si or Ge aren't listed.", "stablest_charge_at_mid-gap": {"r²SCAN": "0", "r²SCAN+rVV10": "0", "PBEsol": "0", "HSE06": "0", "DD-PBE0": "0"}, "its_mean_energy_of_solution_eV": {"from_its_crystal": {"r²SCAN": 0.48, "r²SCAN+rVV10": 0.43, "PBEsol": 0.53}, "from_the_free_atom": {"r²SCAN": -3.32, "r²SCAN+rVV10": -3.45, "PBEsol": -3.45, "HSE06": -3.13, "DD-PBE0": -3.11}}, "mean_charge_levels_over_the_valence_edge_eV": {"r²SCAN": {"+2/0": 0.65}, "r²SCAN+rVV10": {"+2/0": 0.65}, "PBEsol": {"+2/0": 0.58}, "HSE06": {"+2/0": 1.11}, "DD-PBE0": {"+2/0": 2.04}}, "methods_agree_on": {"the_stablest_charge": true, "the_sign_from_its_crystal": true, "the_sign_from_the_free_atom": true}, "by_charge": {"0": {"mean_from_its_crystal_eV": {"r²SCAN": 0.48, "r²SCAN+rVV10": 0.43, "PBEsol": 0.53}, "mean_from_the_free_atom_eV": {"r²SCAN": -3.32, "r²SCAN+rVV10": -3.45, "PBEsol": -3.45, "HSE06": -3.13, "DD-PBE0": -3.11}, "r²SCAN_lowest_sites": {"cell 1": {"from_its_crystal_eV": 0.6, "film's_bonds_changed": {"broken": {"Si–O": 2}, "made": {"Si–Si": 1}}, "neighbours_Å": "O 1.46, O 1.47, O 1.63", "cell's_moment_μB": 0, "atoms_within_3.6_Å_of_the_guest_xyz": "O -0.12 0.11 1.45; O -1.06 0.18 -0.99; O 1.32 -0.78 -0.56; Si 0.84 -1.76 -1.85; Si -1.34 -0.37 2.36; Si -1.89 1.43 -1.50; Si 2.73 -1.02 0.38; O -0.34 -2.66 -1.23; O -1.45 2.72 -0.64; O 0.31 -0.89 -3.04; O -2.84 -0.75 1.78"}, "cell 2": {"from_its_crystal_eV": 0.35, "film's_bonds_changed": {"broken": {"Si–O": 1}}, "neighbours_Å": "O 1.45, O 1.69, Si 2.20", "cell's_moment_μB": 0, "atoms_within_3.6_Å_of_the_guest_xyz": "O 1.00 0.93 0.49; O 0.43 -1.03 -1.27; Si -2.01 -0.49 0.75; Si -0.68 -0.55 -2.54; Si 1.11 1.73 1.88; Si 1.72 -2.08 -0.90; O -0.22 0.98 -2.83; O 1.58 -2.59 0.61; Si -2.80 -0.53 -1.41; O -0.15 1.54 2.89; Si -1.43 -2.36 1.94; O 3.11 -1.30 -1.07"}}}, "+1": {"mean_from_its_crystal_eV": {"r²SCAN": 1.58, "r²SCAN+rVV10": 1.51, "PBEsol": 1.66}, "mean_from_the_free_atom_eV": {"r²SCAN": -2.21, "r²SCAN+rVV10": -2.37, "PBEsol": -2.32, "HSE06": -2.04, "DD-PBE0": -2.08}, "r²SCAN_lowest_sites": {"cell 1": {"from_its_crystal_eV": 1.39, "charge_correction_in_that_eV": 0.35, "film's_bonds_changed": {"broken": {"Si–O": 1}}, "neighbours_Å": "O 1.47, O 1.60, O 1.63", "cell's_moment_μB": 1.0, "guest's_Hirshfeld_moment_μB": 0.01, "highest_filled_level": {"over_the_film's_valence_edge_eV": 0.16, "share_on_the_guest": 0.01}, "lowest_empty_level": {"over_the_film's_valence_edge_eV": 1.69, "share_on_the_guest": 0.01}, "atoms_within_3.6_Å_of_the_guest_xyz": "O -0.31 -0.72 1.24; O -1.31 0.44 -0.80; O 1.41 0.40 -0.72; Si -2.67 -0.07 0.23; Si 1.91 -0.74 -1.97; Si 1.80 2.09 -0.74; O 0.86 2.75 0.42; Si -0.42 -0.79 2.83; O -0.20 -2.89 -0.79; Si -1.65 1.43 -2.18; Si 1.35 -2.88 -1.24"}, "cell 2": {"from_its_crystal_eV": 1.77, "charge_correction_in_that_eV": 0.39, "film's_bonds_changed": {"broken": {"Si–O": 1}}, "neighbours_Å": "O 1.44, O 1.62, O 1.64", "cell's_moment_μB": 1.0, "guest's_Hirshfeld_moment_μB": 0.01, "atoms_within_3.6_Å_of_the_guest_xyz": "O -0.04 -0.38 1.38; O -0.24 -0.88 -1.35; O 0.36 1.33 -0.88; Si 0.23 0.43 -2.31; Si 0.63 0.01 2.81; Si -0.76 -2.55 -1.22; Si 0.16 2.94 -0.33; O 0.41 2.82 1.24; O 0.40 -3.26 -0.33; O 1.66 0.16 -2.92; O -0.83 1.01 -3.31"}}}, "+2": {"mean_from_its_crystal_eV": {"r²SCAN": 2.43, "r²SCAN+rVV10": 2.32, "PBEsol": 2.2}, "mean_from_the_free_atom_eV": {"r²SCAN": -1.37, "r²SCAN+rVV10": -1.56, "PBEsol": -1.78, "HSE06": -1.32, "DD-PBE0": -1.36}, "r²SCAN_lowest_sites": {"cell 1": {"from_its_crystal_eV": 1.99, "charge_correction_in_that_eV": 1.4, "film's_bonds_changed": "none", "neighbours_Å": "O 1.70, O 1.70, O 1.71, O 1.84", "cell's_moment_μB": 0, "atoms_within_3.6_Å_of_the_guest_xyz": "O 0.86 1.37 0.50; O 0.48 -1.31 0.97; O -0.22 -0.64 -1.57; O -1.74 0.57 -0.18; Si -1.97 -0.49 -1.50; Si 1.88 -1.04 2.01; Si 0.20 2.94 0.01; Si 2.00 1.25 1.86; Si -1.99 2.29 -0.22; Si -0.13 -2.92 1.01; Si 0.58 -1.33 -2.95; O -1.59 -2.93 0.40"}, "cell 2": {"from_its_crystal_eV": 2.86, "charge_correction_in_that_eV": 1.47, "film's_bonds_changed": "none", "neighbours_Å": "O 1.64, O 1.70, O 1.71, O 1.73", "cell's_moment_μB": 0, "atoms_within_3.6_Å_of_the_guest_xyz": "O 1.54 -0.57 0.01; O -0.25 1.00 1.35; O -0.46 0.75 -1.47; O -0.95 -1.16 0.85; Si -1.27 -0.10 2.11; Si 1.77 -2.25 -0.06; Si -0.12 2.68 1.07; Si 2.79 0.60 0.44; O 0.33 -2.84 -0.50; Si 0.73 1.80 -2.17; Si -1.16 -2.68 0.12; Si 1.75 2.56 -0.24; Si -2.15 0.94 -2.08; O -1.46 3.01 0.29; O -2.26 -2.35 -1.00; O -2.77 0.36 1.99"}}}}, "doubts": ["Some of these results are doubtful; see the notes after them."], "notes_on_the_results": {"doubts": ["No lower charge than the stablest was tried.", "At charge +1 in cell 2, in PBEsol, a hole lies in the film, or in a new bond between its anions.", "At charge +1 in cell 2, in r²SCAN, r²SCAN+rVV10, HSE06 and DD-PBE0, much of the spin lies in the film, away from the guest."]}, "run_times": ["the guest's starting places, by geometry alone, 2 runs: 12 s each on 4 vCPUs (AMD EPYC 9755).", "relaxations with a learned potential, and not DFT, 12 runs (111 atoms): 6 to 28 s each on one shared H100.", "relaxations at each charge, in r²SCAN at the searches' cutoff, in our DFT code, 2 runs (111 atoms): 53 to 58 s each on one H100.", "single points in r²SCAN, then r²SCAN+rVV10, then PBEsol, with the search for lower states, in our DFT code, 8 runs (110 to 111 atoms): 56 to 253 s each on 8 vCPUs (AMD EPYC, AMD EPYC 9755).", "single points in HSE06, then DD-PBE0, with the search for lower states, in our DFT code, 2 runs (110 atoms): 13 to 14 s each on one H200.", "single points in HSE06, then DD-PBE0, with the search for lower states, in our DFT code, 6 runs (111 atoms): 15 to 22 s each on one H100.", "relaxations of the film with the guest taken out, in r²SCAN at the searches' cutoff, in our DFT code, 2 runs (110 atoms): 292 to 299 s each on 4 vCPUs (AMD EPYC 9755).", "the free atom in r²SCAN, in our DFT code (1 atoms): 161 s on 8 vCPUs (AMD EPYC).", "the free atom in r²SCAN+rVV10, in our DFT code (1 atoms): 165 s on 8 vCPUs (AMD EPYC).", "the free atom in PBEsol, in our DFT code (1 atoms): 28 s on 8 vCPUs (AMD EPYC).", "the free atom in HSE06, in our DFT code (1 atoms): 61 s on 8 vCPUs (AMD EPYC).", "the free atom in DD-PBE0, in our DFT code (1 atoms): 66 s on 8 vCPUs (AMD EPYC 9755).", "the guest's own crystal, relaxed in r²SCAN, in our DFT code (2 atoms): 19 s on 8 vCPUs (AMD EPYC).", "the guest's own crystal, relaxed in r²SCAN+rVV10, in our DFT code (2 atoms): 23 s on 8 vCPUs (AMD EPYC).", "the guest's own crystal, relaxed in PBEsol, in our DFT code (2 atoms): 16 s on 8 vCPUs (AMD EPYC)."]}